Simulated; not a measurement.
{"formula": "Na3Nd(BO3)2", "space_group": "P2_1/c", "property": "orbital make-up of the electronic states", "method": {"name": "r²SCAN, with Löwdin's projections of the states", "program": "our DFT code", "known_error": "In our tests on 61 crystals, our DFT code and VASP agreed within 0.05 eV on a centre and 1 point on a share nine times in ten, but another choice of orbitals often changes a share by 10 to 60% of itself, and typically moves a centre by 0.1 eV, or by 0.3 for an early metal's d and 0.7 for a metal's p."}, "notes": ["Our DFT code projects the states on free atoms' orbitals, made orthogonal by Löwdin's method, and our own script averages over energy, so counts and shares are approximate.", "A shell's centre is the mean energy of the middle 80% of its filled states, over all its element's atoms, and its marks are the means around their 10% and 90% points. Its count includes its share of the bonds, so a formally empty shell has one too.", "What a shell has below the lowest energy that is counted, as in the 2s bands of N, O and F, is left out, so its count can be short.", "Energies are from the valence-band top, and states are counted down to −12 eV. A shell may have gaps between its marks, so its centre is a mean and needn't be a level. Weight in a distant band can pull a mark far out, and the centre too.", "The shares of the highest filled and the lowest empty state are means over any states that are degenerate with them. Those within 0.3 eV can differ, since a flatter band nearby can outweigh that state.", "The d shell of Nd is wide enough to take in part of the neighbours' states, so its weight in the filled states can be too high.", "The remaining notes are on the crystal's structure and ground state.", "Nd is calculated as trivalent, with its 4f electrons held in the core, so their moment and levels are left out. Its PAW file is pslibrary's, regenerated with an added f projector that was set by agreement with VASP.", "The gap in r²SCAN is usually too narrow, but the 4f levels that are left out, above all Pr's and Tb's, can really lie inside a wide gap, and make the real one narrower still."], "caution": "Some of these results are doubtful; see the notes after them.", "values": {"filled_shells": {"Nd 5d": {"electrons_per_atom": 1.2, "centre_eV": -2.77, "lower_mark_eV": -4.9, "upper_mark_eV": -0.7}, "B 2p": {"electrons_per_atom": 1.1, "centre_eV": -3.92, "lower_mark_eV": -4.5, "upper_mark_eV": -3.2}, "O 2p": {"electrons_per_atom": 5.0, "centre_eV": -2.23, "lower_mark_eV": -4.9, "upper_mark_eV": -0.5}}, "shares_within_0.3_eV_of_the_valence_band_top_percent": {"O 2p": 96, "Nd 5d": 2, "the rest": 2}, "shares_within_0.3_eV_of_the_conduction_band_bottom_percent": {"O 2p": 3, "Nd 5d": 1, "the rest": 96}, "shares_of_the_highest_filled_state_percent": {"O 2p": 97, "Nd 5d": 1, "the rest": 2}, "shares_of_the_lowest_empty_state_percent": {"O 2p": 1, "the rest": 98}}, "structure": {"cell": {"a": 6.624, "b": 8.756, "c": 12.047, "beta": 122.68}, "sites": [["Na", "4e", 0.0799, 0.1843, 0.1051], ["Na", "4e", 0.0811, 0.06, 0.3894], ["Na", "4e", 0.3236, 0.7323, 0.8427], ["Nd", "4e", 0.4868, 0.6157, 0.6442], ["B", "4e", 0.0826, 0.1012, 0.8618], ["B", "4e", 0.3651, 0.5672, 0.1237], ["O", "4e", 0.1129, 0.6028, 0.6286], ["O", "4e", 0.1229, 0.2169, 0.7982], ["O", "4e", 0.2468, 0.5197, 0.4118], ["O", "4e", 0.2895, 0.081, 0.6158], ["O", "4e", 0.3123, 0.6513, 0.015], ["O", "4e", 0.4913, 0.6358, 0.2477]], "relaxed_in": "r²SCAN", "starting_structure": "a measured one from the Crystallography Open Database"}, "ground_state": {"method": "r²SCAN", "program": "our DFT code", "energy_above_hull_meV_per_atom": 0, "magnetic_order_without_4f_moments": "none"}, "notes_on_the_results": {"notes": ["The rest of the states lies in shells that aren't named, such as most elements' outer s, or in no orbital, as between the atoms. At the conduction-band bottom it is so large that the named shells are a poor description. Most metals' empty p shells aren't projected on, so their neighbours' counts and shares take in part of that weight."]}, "run_times": {"this_property": ["Our DFT code, r²SCAN single point with density of states (48 atoms, 36 k-points, 378-point k-mesh for the density of states): 2.3 min on 16 vCPUs (AMD EPYC)."]}}